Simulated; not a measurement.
{"formula": "CuN3", "space_group": "I4_1/amd", "property": "the electronic and static permittivities, Born charges and optical vibrations at Γ", "method": {"name": "the dielectric response, starting from the crystal as relaxed in PBE0", "program": "our DFT code", "run_in": "PBE0", "by_quantity": ["birefringence: PBE0, of the electrons alone, at long wavelengths; in size", "refractive index: PBE0, of the electrons alone, at long wavelengths"], "in_general": "Perturbation theory gives the electronic permittivity and, except in most magnets, the Born charges. Where it can't take the ground state's functional, another stands in. Harmonic vibrations give the ions' part. Against measurements, r²SCAN's electronic permittivity was typically 5% off (HSE06's 2%), at worst 31% high or 66% low, and the top frequency 3%. Across 120 crystals, r²SCAN's static permittivity was typically 4% off below 20, and 21% above. Our DFT code gives the electrons' response and force constants. A repeat uses VASP. Our own scripts take slopes where runs give only forces or Berry phases, impose symmetry and sum rules, find the modes, and apply Gonze and Lee's formulas.", "caveats": ["Our DFT code calculated the response to a field and the vibrations at Γ by perturbation theory in PBE0, for the relaxed crystal. The force constants come from a coarser k-mesh than usual, and are corrected by the change that r²SCAN shows between the two. The field's k-mesh was a little too coarse. So the response is corrected by two thirds of the change that r²SCAN shows from that mesh to a converged one, since HSE06's electronic permittivity changed by about that share in our tests."]}, "caution": "Some of these results are doubtful; see the notes after them.", "structure": {"origin_choice": 2, "cell": {"a": 10.005, "c": 5.82}, "sites": [["Cu", "8c", 0, 0, 0], ["N", "8d", 0, 0, 0.5], ["N", "16h", 0, 0.0323, 0.691]], "relaxed_in": "PBE0", "starting_structure": "a measured one from the Crystallography Open Database"}, "values": {"electronic_permittivity": 3.08, "static_permittivity": null, "refractive_index": 1.756, "birefringence": 0.782, "lowest_optical_vibration_at_Γ_in_cm⁻¹": -28, "highest_vibration_at_Γ_without_the_longitudinal_shift_in_cm⁻¹": 2302, "highest_vibration_at_Γ_with_the_longitudinal_shift_in_cm⁻¹": 2409}, "notes_on_the_results": {"notes": ["Our DFT code calculated the response to a field and the vibrations at Γ by perturbation theory in PBE0, for the relaxed crystal. The force constants come from a coarser k-mesh than usual, and are corrected by the change that r²SCAN shows between the two. The field's k-mesh was a little too coarse. So the response is corrected by two thirds of the change that r²SCAN shows from that mesh to a converged one, since HSE06's electronic permittivity changed by about that share in our tests. Uncorrected, its mean is 3.02.", "Electronic permittivity ε∞, with the ions held: 2.12 in the plane of a and b and 5.01 along c, with a mean of 3.08. Well below the gap and above the vibrations, the mean gives a refractive index of 1.756, and the birefringence is 0.782, with the higher index for a field along c.", "Born charges in e, as means over directions: Cu +0.80 (principal values +0.55, +0.70 and +1.16), N1 +1.95 (principal values +0.04, +0.04 and +5.76), N2 −1.38 (principal values −3.41, −0.39 and −0.32).", "The static permittivity is too unsure to count as a result. A polar vibration, at 11 cm⁻¹, is too near zero to tell whether the crystal would distort, since for such a vibration a real frequency under 24 cm⁻¹ can't be told from an imaginary one. As calculated, the static permittivity would be 3.77 in the plane of a and b and 8.02 along c, with a mean of 5.19.", "Optical vibrations at Γ, without the longitudinal shift, run from 28i to 2302 cm⁻¹, and number 45. Other imaginary ones lie at 5i cm⁻¹. The lowest one's kinetic energy is 100% N, and the highest one's 100% N. With the field that a long polar wave brings, the highest frequency in any direction is 2409 cm⁻¹.", "By site, the lowest vibration's kinetic energy is 100% N2."], "on_the_method": {"caveats": ["Other imaginary ones lie at 5i cm⁻¹.", "The static permittivity is too unsure to count as a result. A polar vibration, at 11 cm⁻¹, is too near zero to tell whether the crystal would distort, since for such a vibration a real frequency under 24 cm⁻¹ can't be told from an imaginary one."]}}, "run_times": {"this_calculation": ["Our DFT code, PBE0 DFPT Γ-point phonons with their ground state (16 atoms, 3×3×3 k-mesh): 9.8 min on 32 vCPUs (Intel Xeon).", "Our DFT code, r²SCAN DFPT Γ-point phonons with their ground state, 2 runs (16 atoms): 58 s (3×3×3 k-mesh) and 2.0 min (48 k-points) on 16 vCPUs (AMD EPYC).", "Our DFT code, PBE0 single point (16 atoms, 3×3×3 k-mesh): 37 s on 16 vCPUs (Intel Xeon).", "Our DFT code, PBE0 DFPT permittivity and Born charges with their ground state (16 atoms, 3×3×3 k-mesh): 3.2 min on 32 vCPUs (Intel Xeon).", "Our DFT code, r²SCAN DFPT permittivity and Born charges with their ground state, 2 runs (16 atoms): 24 s (3×3×3 k-mesh) and 3.1 min (48 k-points, 432-point k-mesh for the field's response in a reduced basis) on 16 vCPUs (AMD EPYC).", "Together these used 8.9 vCPU-hours."]}}